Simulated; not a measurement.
{"formula": "Rb4Ge3B6O17", "space_group": "Cc", "property": "band gap", "method": {"name": "HSE06, without phonons or spin–orbit coupling, but for the values that name the coupling", "program": "dft", "known_error": "In our tests on crystals other than halides to which it gave 4 to 6 eV, HSE06 missed 14 measured band gaps by 0.4 eV on average, nearly always too narrow, and 28 edges of absorption by as much, either way."}, "notes": ["Coordinates of k are in the reciprocal axes of the conventional cell."], "values": {"band_gap_eV": 5.93, "gap_type": "direct", "valence_top_at": "Γ", "conduction_bottom_at": "Γ", "least_direct_gap_eV": 5.93, "band_gap_with_spin_orbit_eV": 5.93}, "structure": {"cell": {"a": 11.859, "b": 6.967, "c": 20.259, "beta": 103.81}, "sites": [["Rb", "4a", 0, 0.1672, 0], ["Rb", "4a", 0.0909, 0.2667, 0.1846], ["Rb", "4a", 0.2912, 0.2555, 0.7386], ["Rb", "4a", 0.3025, 0.2418, 0.9224], ["Ge", "4a", 0.1242, 0.2726, 0.3823], ["Ge", "4a", 0.1853, 0.3453, 0.541], ["Ge", "4a", 0.4714, 0.2763, 0.2129], ["B", "4a", 0.0281, 0.0949, 0.8427], ["B", "4a", 0.2906, 0.3164, 0.1003], ["B", "4a", 0.3223, 0.3064, 0.3345], ["B", "4a", 0.3296, 0.025, 0.5858], ["B", "4a", 0.4698, 0.0677, 0.3283], ["B", "4a", 0.4785, 0.2234, 0.0805], ["O", "4a", 0.0428, 0.0549, 0.773], ["O", "4a", 0.0487, 0.2431, 0.531], ["O", "4a", 0.0515, 0.2466, 0.6507], ["O", "4a", 0.0521, 0.292, 0.8634], ["O", "4a", 0.1075, 0.0271, 0.3918], ["O", "4a", 0.1847, 0.4254, 0.0732], ["O", "4a", 0.2066, 0.3589, 0.3264], ["O", "4a", 0.2161, 0.3501, 0.4599], ["O", "4a", 0.2518, 0.1101, 0.094], ["O", "4a", 0.3045, 0.2192, 0.591], ["O", "4a", 0.3314, 0.3612, 0.1745], ["O", "4a", 0.349, 0.1178, 0.3324], ["O", "4a", 0.3798, 0.3508, 0.0642], ["O", "4a", 0.4025, 0.4504, 0.3429], ["O", "4a", 0.4364, 0.0175, 0.0758], ["O", "4a", 0.4695, 0.0543, 0.254], ["O", "4a", 0.4884, 0.1241, 0.8579]], "relaxed_in": "r²SCAN", "starting_structure": "a calculated one from the Materials Project"}, "ground_state": {"method": "r²SCAN", "program": "dft", "energy_above_hull_meV_per_atom": 0, "band_gap_eV": 4.75, "magnetic_order": "none"}, "notes_on_the_results": {"notes": ["The valence bands are as high at the zone-boundary point k = (0.5, 0.5, −0.5), to within 0.01 eV.", "Spin–orbit coupling doesn't change the gap in r²SCAN on this structure, and so is taken not to change HSE06's."]}, "run_times": {"this_property": ["HSE06 single point with band energies (60 atoms, 9 k-points, bands at 5 k-points): 48 s on 32 vCPUs (AMD EPYC).", "r²SCAN+SOC single point with band energies (60 atoms, 15 k-points, with a search for the band edges over many further k-points): 4.5 min on 16 vCPUs (AMD EPYC).", "Together these used 97 vCPU-minutes.", "Of these, the runs added for a study of the band edges with spin–orbit coupling (methods run: r²SCAN+SOC) used 71 vCPU-minutes.", "A calculation may also rest on runs that weren't added for it."]}}